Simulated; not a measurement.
{"formula": "Zn3In2O6", "space_group": "P2_1/m", "property": "refractive index and optical absorption", "method": {"name": "r²SCAN by independent particles, moved to HSE06's gap, without excitons, local fields, phonons or spin–orbit coupling", "program": "dft", "known_error": "In our tests on 54 crystals with direct gaps over 1.2 eV, it missed the refractive index measured below the gap by 3% on average, while Abbe numbers were about a quarter too high, and absorption near the edge was often only half the measured."}, "notes": ["The onsets share the error of HSE06's gap. In our tests on 31 oxides and halides of Zn, Cd, Ga, In, Ge, Sn or Sb, HSE06's gap was nearly always narrower than the measured one, by 0.55 eV on average.", "The remaining notes are on the crystal's structure and ground state.", "The gap of an oxide of Zn, Cd, In or tetravalent Sn in r²SCAN is often half the real one."], "structure": {"cell": {"a": 5.84, "b": 6.751, "c": 14.114, "beta": 97.89}, "sites": [["Zn", "2e", 0.2312, 0.25, 0.2131], ["Zn", "2e", 0.3548, 0.25, 0.5907], ["Zn", "4f", 0.1343, 0.0009, 0.4097], ["Zn", "4f", 0.2599, 0.5036, 0.7862], ["In", "2a", 0, 0, 0], ["In", "2e", 0.4984, 0.25, 0.9985], ["In", "2e", 0.6306, 0.25, 0.4019], ["In", "2e", 0.7533, 0.25, 0.7665], ["O", "2e", 0.1879, 0.25, 0.0725], ["O", "2e", 0.3001, 0.25, 0.4283], ["O", "2e", 0.3918, 0.25, 0.7465], ["O", "2e", 0.5768, 0.25, 0.2491], ["O", "2e", 0.6956, 0.25, 0.5986], ["O", "2e", 0.8061, 0.25, 0.9201], ["O", "4f", 0.0763, 0.0139, 0.2552], ["O", "4f", 0.1881, 0.0031, 0.5725], ["O", "4f", 0.308, 0.5031, 0.9268]], "relaxed_in": "r²SCAN", "starting_structure": "a calculated one from the Alexandria database"}, "values": {"refractive_index_at_long_wavelengths": 1.98, "electronic_permittivity": 3.9, "refractive_index_at_589_nm": 2.07, "refractive_index_at_589_nm_by_polarisation": {"perpendicular to the ab plane": 2.04, "along b": 2.09, "along a": 2.09}, "birefringence_at_long_wavelengths": 0.028, "birefringence_at_589_nm": 0.044, "abbe_number": null, "onset_of_direct_absorption_at_1_per_μm_eV": 2.44, "onset_above_band_gap_eV": 0.03, "onset_of_direct_absorption_at_10_per_μm_eV": 3.59, "direct_absorption_at_589_nm_per_μm": 0, "efficiency_of_an_ideal_solar_cell_0.5_μm_thick_by_direct_absorption_percent": 13.0}, "ground_state": {"method": "r²SCAN", "program": "dft", "energy_above_hull_meV_per_atom": 40, "magnetic_order": "none"}, "notes_on_the_results": {"notes": ["Every transition is moved up by 1.19 eV, which makes the least direct gap 2.41 eV, as in HSE06. That is also its band gap.", "The transition across r²SCAN's least direct gap, at Γ, is allowed: its Kane energy 2|p|²/m is 1.92 eV, as a mean over polarisations. That is summed over the 2 transitions within about 0.03 eV of the lowest.", "Some polarisation reaches 1 per μm at 2.42 eV, and at 2.86 eV all of them do, a spread of 0.43 eV. The first polarisation lies along b and the last perpendicular to the ab plane, 90° apart.", "The mean index rises by 0.1159 from 656 to 486 nm, for an Abbe number of 9.3, which doesn't count, since the crystal absorbs at or near those wavelengths.", "Sunlight (AM1.5G) offers 7.4 mA/cm² above the band gap of 2.41 eV, of which a film 500 nm thick on a mirror, with no reflection at its front, absorbs 6.7. With only the radiative loss of a perfect absorber with that gap, a film's efficiency would be 13.0%."]}, "run_times": {"this_property": ["HSE06 single point with band energies (44 atoms, 36 k-points, bands at 6 k-points): 73 s on 32 vCPUs (AMD EPYC).", "r²SCAN single point with independent-particle optics, 2 runs (44 atoms, 32 k-points): 33 s (1 k-point for the optics, 55 empty bands) and 23 min (122 empty bands) on 16 vCPUs (AMD EPYC).", "Together these used 7.0 vCPU-hours."]}}